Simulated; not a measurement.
{"material": "amorphous Y₂O₃", "defect": "Cl in place of O", "method": "These results are calculated by density functional theory, in the hybrid HSE06 unless a key names another functional. The film is modelled by 6 periodic cells, with no surface, which were chosen from 12 for a low energy and a wide gap. First the learned potential PET-MAD-S 1.6 quenched them from the melt at about 600 K/ps, with springs to keep hot anions from pairing. r²SCAN then aged each by keeping whichever of over 100 local disturbances lowered it, and r²SCAN+rVV10 relaxed it to zero stress. Plain r²SCAN then relaxed its atoms once more. Each site is a random O atom of a cell. The film only relaxes about the defect, and isn't melted or annealed with it, so an impurity that was there during growth may be bonded otherwise. Our plane-wave PAW DFT code relaxed each charge at fixed volume and spin, first in r²SCAN (500 eV) from distorted starts and from the neighbouring charges' structures, and then in HSE06 (450 eV) from the best of those, at the k-point (¼, ¼, ¼), with Γ too for the band edges. Spin–orbit coupling and zero-point motion are left out. Charged cells have Kumagai and Oba's correction, and vertical levels that of Gake et al., both in our own code, with the film's dielectric constants from perturbation theory in r²SCAN, at Γ in one to three of its cells.", "known_error": "In our tests, mostly on vacancies, H and main-group guests in oxides and nitrides, a site's thermodynamic level in HSE06 moved by 0.05 eV in VASP at the same structures (root mean square), by 0.2 in a cell four times as large, and by 0.2 with 60% more starts, which moved a mean of six sites by 0.1. Most hardly moved, and a few by 1 eV or more. Those starts moved HSE06's vertical levels by 0.4 eV, and formation energies in both HSE06 and r²SCAN by 0.2, apart from two sites in Si₃N₄. Where we compared them, HSE06's gaps of such cells lay from about 1.5 eV under measured ones (SiO₂ and AlN) to about 1 over (Nb₂O₅), so whether a level near an edge is in a real film's gap isn't settled.", "check_against_measurements": "In HSE06, eleven vertical levels in amorphous oxides were 0.9 eV from measured absorption, photoemission and detrapping energies (root mean square), which misses our bar of 0.6, though an absorption also has the attraction that these leave out. The error in a change was 1.2 eV, against 2.1 for predicting none. HSE06's thermodynamic levels in two silicate glasses failed against redox potentials in melts: under 80% of pairs were in order, and changes were worse than predicting none. A melt compensates each charge and these cells don't, and the errors follow the defect's charge, by about 1 eV for each unit.", "definitions": "A level is the Fermi level at which two relaxed charges are equal in energy, whatever barrier lies between them. A vertical level keeps the atoms of its first charge, and has no attraction between electron and hole. Each method's edges are its own highest filled and lowest empty levels of the same cell with nothing added. They can be tail states, and they and the film's own traps can lie on the miscoordinated atoms that a fast quench leaves. U is the level at which a charge gains an electron less that at which it loses one. It is given only at sites where every carrier is on or beside the defect, so its mean needn't be the difference of the mean levels. A carrier counts as spread if under about half of it lies in a sphere of 15 atoms' volume. So small a cell can't hold a shallow, hydrogen-like state. A state with no unpaired electron is spin-restricted. Each method has its own state of each charge, which is the lowest that it found, except that one with a spread carrier has to be 0.7 eV lower to count, and one with a carrier trapped elsewhere 0.5 eV. Charges that weren't tried can be lower, as the film itself can trap further carriers. A bond is any contact within 0.45 Å of the covalent radii's sum that no third atom bridges at over 80°. Formation energies have the Fermi level at the method's own valence edge, and exchange atoms with Cl₂ molecules and O₂ molecules. They leave out what the glass itself gained, where undoing the defect shows a gain. An atom's spin or share is that in its Voronoi cell.", "charges_tried": ["+1", "0", "−1"], "site": "5 of 6", "place_angstrom": [10.52, 8.72, 7.36], "bonds_of_the_O_that_was_there_in_r2scan": "Y at 2.24, Y at 2.24, Y at 2.30, Y at 2.51 Å", "the_host_cells_atoms_by_number_of_bonds_in_r2scan": {"O": {"3": 5, "4": 52, "5": 5, "6": 1}, "Y": {"5": 7, "6": 26, "7": 9}}, "structure_before_relaxing_made_from_the_r2scan_host": {"lattice_angstrom": [[11.606, -0.071, -0.115], [-0.07, 11.748, 0.019], [-0.113, 0.019, 11.492]], "positions_angstrom": {"O1": [10.02, 11.46, 0.29], "O2": [5.83, 6.68, 4.53], "O3": [5.12, 6.99, 0.14], "O4": [5.86, 2.16, 5.34], "O5": [7.75, 8.79, 0.05], "O6": [5.95, 8.96, 6.65], "O7": [10.16, 11.5, 8.87], "O8": [7.33, 9.49, 8.81], "O9": [3.07, 3.75, 8.38], "O10": [5.1, 6.6, 9.06], "O11": [9.35, 2.87, 2.49], "O12": [8.07, 8.99, 4.51], "O13": [7.64, 5.45, 11.16], "O14": [9.3, 3.18, 8.11], "O15": [1.24, 4.76, 2.59], "O16": [7.51, 0.63, 9.1], "O17": [7.93, 6.79, 2.24], "O18": [1.16, 11.25, 11.47], "O19": [6.03, 9.17, 2.44], "O20": [0.23, 3.73, 6.17], "O21": [3.71, 4.1, 11.32], "O22": [0.75, 6.33, 7.71], "O23": [4.55, 1.02, 8.85], "O24": [3.56, 6.6, 2.32], "O25": [1.36, 7.39, 4.32], "O26": [1.28, 2.33, 0.4], "O27": [5.48, 4.69, 6.63], "O28": [10.47, 6.17, 4.54], "O29": [8.05, 6.95, 6.63], "O30": [3.5, 7.1, 6.79], "O31": [1.9, 6.81, 10.3], "O32": [2.93, 2.12, 5.91], "O33": [4.46, 9.83, 8.83], "O34": [0.55, 2.98, 9.22], "O35": [1.55, 0.53, 8.9], "O36": [5.76, 4.65, 2.21], "O37": [11.71, 2.28, 3.41], "O38": [7.71, 11.38, 6.36], "O39": [3.32, 11.13, 2.91], "O40": [9.93, 2.49, 11.21], "O41": [8.01, 4.54, 4.17], "O42": [1.34, 8.44, 1.75], "O43": [7.36, 2.76, 0.34], "O44": [10.38, 8.77, 10.64], "O45": [3.64, 4.59, 4.29], "O46": [6.99, 11.58, 0.38], "O47": [9.33, 1.84, 5.33], "O48": [1.23, 9.65, 5.9], "O49": [4.47, 11.13, 6.07], "O50": [4.02, 9.57, 11.51], "O51": [10.23, 5.37, 1.35], "O52": [5.89, 11.7, 3.49], "O53": [3.1, 2.28, 2.96], "O54": [11.45, 0.51, 6.31], "O55": [3.75, 8.88, 4.64], "O56": [10.14, 8.36, 1.98], "O57": [1.7, 9.36, 8.74], "O58": [6.21, 3.4, 9.33], "O59": [-1.37, 5.92, 9.82], "O60": [0.49, 11.15, 2.89], "O61": [3.98, 0.79, 0.1], "O62": [8.89, 11.62, 3.09], "Y63": [11.05, 4.48, 8.16], "Y64": [1.29, 2.04, 7.31], "Y65": [5.9, 6.76, 6.98], "Y66": [10.87, 0.44, 4.15], "Y67": [3.0, 7.7, 0.5], "Y68": [3.5, 4.34, 1.99], "Y69": [5.75, 9.66, 4.62], "Y70": [9.14, 1.1, 7.5], "Y71": [5.92, 11.11, 7.82], "Y72": [2.93, 10.94, 10.0], "Y73": [8.73, 1.19, 1.16], "Y74": [2.66, 2.59, 10.25], "Y75": [5.09, 10.95, 1.5], "Y76": [8.31, 9.07, 6.86], "Y77": [11.31, 3.44, 1.38], "Y78": [1.81, 3.44, 4.46], "Y79": [5.71, 8.55, 10.22], "Y80": [5.97, 1.46, 10.52], "Y81": [1.9, 9.57, 3.72], "Y82": [8.55, 10.51, 10.28], "Y83": [10.03, 3.69, 4.56], "Y84": [9.22, 7.06, 0.11], "Y85": [4.16, 0.9, 4.5], "Y86": [3.44, 6.72, 4.57], "Y87": [11.41, 0.99, 10.36], "Y88": [11.44, 9.84, 0.88], "Y89": [5.53, 5.09, 10.64], "Y90": [0.03, 6.72, 2.7], "Y91": [8.31, 6.74, 4.47], "Y92": [8.25, 9.46, 2.32], "Y93": [2.88, 5.96, 8.52], "Y94": [5.84, 4.29, 4.56], "Y95": [0.21, 10.6, 7.73], "Y96": [4.86, 2.85, 7.46], "Y97": [8.44, 3.7, 10.05], "Y98": [0.1, 7.53, 6.05], "Y99": [5.78, 7.0, 2.2], "Y100": [7.98, 4.49, 1.81], "Y101": [2.11, 0.73, 1.7], "Y102": [7.55, 0.89, 4.58], "Y103": [3.33, 9.3, 6.91], "Y104": [0.04, 7.68, 9.42], "Cl105": [10.52, 8.72, 7.36]}}, "gap_in_hse06_ev": 5.01, "gap_in_r2scan_ev": 3.98, "levels": [{"charges": "+1/0", "above_valence_edge_in_hse06_ev": 4.2, "below_conduction_edge_in_hse06_ev": 0.81, "above_valence_edge_in_r2scan_ev": 3.37, "notes_on_hse06": ["Here a carrier lies mainly on the film's atoms beyond the defect's first neighbours at charge 0, in a trap that the film has anyway or that the defect made."]}, {"charges": "0/−1", "above_valence_edge_in_hse06_ev": 4.49, "below_conduction_edge_in_hse06_ev": 0.52, "above_valence_edge_in_r2scan_ev": 3.66, "notes_on_hse06": ["Here a carrier lies mainly on the film's atoms beyond the defect's first neighbours at charge 0 and −1, in a trap that the film has anyway or that the defect made."]}], "states_in_hse06": [{"charge": "+1", "unpaired_electrons": 0, "lowest_of_the_charges_tried_at_fermi_levels": "below 4.20 eV", "formation_energy_in_hse06_ev": -0.56, "formation_energy_in_r2scan_ev": 0.29, "correction_included_in_hse06_ev": 0.18, "bonds_of_the_added_Cl": "Y at 2.63, Y at 2.69, Y at 2.71, Y at 2.74 Å", "unpaired_electrons_tried_in_either_method": [0], "starts": {"HSE06": 1, "r²SCAN": 8}, "largest_force_ev_per_angstrom": 0.022, "relaxed_positions_of_atoms_that_moved_over_0.15_angstrom": {"O6": [5.76, 8.98, 6.59], "O8": [7.17, 9.6, 8.8], "O12": [7.91, 9.06, 4.49], "O21": [3.96, 3.84, 11.35], "O22": [0.81, 6.21, 7.88], "O29": [7.91, 7.05, 6.58], "O30": [3.35, 7.06, 6.73], "O31": [2.07, 6.59, 10.45], "O34": [0.6, 2.83, 9.18], "O38": [7.55, 11.45, 6.39], "O44": [10.55, 8.52, 10.81], "O48": [1.16, 9.45, 6.0], "O54": [11.63, 0.4, 6.21], "O57": [1.6, 9.24, 8.87], "O59": [-1.31, 5.67, 9.89], "Y69": [5.59, 9.72, 4.52], "Y71": [5.74, 11.24, 7.85], "Y76": [7.91, 9.2, 6.74], "Y82": [8.38, 10.63, 10.28], "Y97": [8.56, 3.8, 10.09], "Y98": [0.4, 7.31, 6.07], "Y104": [0.21, 7.38, 9.72], "Cl105": [10.24, 8.41, 7.64]}}, {"charge": "0", "unpaired_electrons": 1, "carriers": "some trapped elsewhere in the film", "lowest_of_the_charges_tried_at_fermi_levels": "above 4.20 eV and below 4.49 eV", "formation_energy_in_hse06_ev": 3.64, "formation_energy_in_r2scan_ev": 3.66, "bonds_of_the_added_Cl": "Y at 2.64, Y at 2.65, Y at 2.74, Y at 2.78 Å", "atoms_with_most_spin": [{"atom": "Y76", "spin": 0.17, "from_the_added_atom_angstrom": 2.6, "bonds": "O at 2.17, O at 2.24, O at 2.25, O at 2.30, O at 2.32, Cl at 2.65 Å"}, {"atom": "Y66", "spin": 0.13, "from_the_added_atom_angstrom": 5.3, "bonds": "O at 2.18, O at 2.19, O at 2.21, O at 2.32, O at 2.36 Å"}, {"atom": "Y95", "spin": 0.11, "from_the_added_atom_angstrom": 2.7, "bonds": "O at 2.19, O at 2.24, O at 2.29, O at 2.29, O at 2.32, Cl at 2.74 Å"}], "unpaired_electrons_tried_in_either_method": [1], "starts": {"HSE06": 3, "r²SCAN": 12}, "largest_force_ev_per_angstrom": 0.026, "relaxed_positions_of_atoms_that_moved_over_0.15_angstrom": {"O6": [5.8, 9.04, 6.56], "O8": [7.17, 9.61, 8.76], "O12": [7.8, 9.06, 4.42], "O21": [4.0, 3.82, 11.38], "O22": [0.82, 6.25, 7.82], "O29": [7.98, 7.12, 6.52], "O31": [2.14, 6.58, 10.44], "O32": [3.05, 2.26, 5.93], "O34": [0.64, 2.85, 9.19], "O38": [7.46, 11.52, 6.36], "O44": [10.66, 8.4, 10.94], "O48": [1.2, 9.44, 6.04], "O49": [4.29, 11.18, 6.05], "O54": [11.88, 0.43, 6.14], "O56": [10.07, 8.4, 2.14], "O57": [1.56, 9.25, 8.88], "O59": [-1.28, 5.61, 9.89], "Y63": [11.15, 4.34, 8.14], "Y64": [1.44, 1.97, 7.29], "Y69": [5.58, 9.74, 4.51], "Y70": [8.97, 1.13, 7.55], "Y71": [5.73, 11.21, 7.83], "Y72": [2.8, 10.82, 10.06], "Y76": [8.02, 9.29, 6.64], "Y80": [5.95, 1.61, 10.55], "Y82": [8.35, 10.66, 10.24], "Y84": [9.18, 7.1, 0.26], "Y97": [8.6, 3.81, 10.09], "Y98": [0.2, 7.4, 6.08], "Y104": [0.25, 7.35, 9.73], "Cl105": [10.15, 8.39, 7.93]}}, {"charge": "−1", "unpaired_electrons": 0, "carriers": "some trapped elsewhere in the film", "lowest_of_the_charges_tried_at_fermi_levels": "above 4.49 eV", "formation_energy_in_hse06_ev": 8.12, "formation_energy_in_r2scan_ev": 7.32, "correction_included_in_hse06_ev": 0.02, "bonds_of_the_added_Cl": "Y at 2.67, Y at 2.83, Y at 2.88, Y at 3.03, Y at 3.27 Å", "trapped_pairs": [{"what": "a pair of electrons", "mainly_on": [{"atom": "Y76", "share": 0.2, "from_the_added_atom_angstrom": 2.8, "bonds": "O at 2.14, O at 2.29, O at 2.35, O at 2.37, O at 2.41, Cl at 2.83 Å"}, {"atom": "Y98", "share": 0.2, "from_the_added_atom_angstrom": 3.8, "bonds": "O at 2.09, O at 2.22, O at 2.26, O at 2.30 Å"}, {"atom": "Y95", "share": 0.15, "from_the_added_atom_angstrom": 3.0, "bonds": "O at 2.22, O at 2.26, O at 2.26, O at 2.35, O at 2.36, Cl at 3.03 Å"}]}], "other_minima": [{"uncorrected_energy_over_this_in_hse06_ev": 0.28, "unpaired_electrons": 2}], "unpaired_electrons_tried_in_either_method": [0, 2], "starts": {"HSE06": 2, "r²SCAN": 25}, "largest_force_ev_per_angstrom": 0.032, "relaxed_positions_of_atoms_that_moved_over_0.15_angstrom": {"O1": [9.93, 11.27, 0.27], "O6": [5.81, 9.02, 6.59], "O8": [7.04, 9.66, 8.81], "O9": [3.19, 3.78, 8.48], "O12": [7.81, 9.05, 4.45], "O16": [7.37, 0.69, 9.1], "O18": [1.04, 11.25, 11.57], "O20": [0.29, 3.58, 6.17], "O21": [4.08, 3.72, 11.38], "O23": [4.5, 1.19, 8.88], "O28": [10.55, 6.02, 4.56], "O29": [8.04, 7.1, 6.54], "O31": [2.23, 6.49, 10.39], "O33": [4.26, 9.84, 8.81], "O34": [0.64, 2.78, 9.16], "O35": [1.51, 0.32, 8.88], "O38": [7.47, 11.48, 6.36], "O42": [1.54, 8.62, 1.96], "O44": [11.24, 7.64, 11.66], "O48": [1.32, 9.39, 6.2], "O51": [10.16, 5.27, 1.52], "O54": [11.83, 0.31, 6.16], "O56": [10.05, 8.45, 2.29], "O57": [1.29, 9.19, 9.2], "O58": [6.34, 3.47, 9.3], "O59": [-1.3, 5.46, 9.9], "O61": [3.87, 0.68, 0.1], "Y63": [11.16, 4.28, 8.11], "Y64": [1.42, 1.84, 7.27], "Y69": [5.65, 9.74, 4.53], "Y70": [8.96, 1.12, 7.55], "Y71": [5.73, 11.2, 7.85], "Y72": [2.7, 10.75, 10.11], "Y76": [8.15, 9.23, 6.71], "Y80": [5.92, 1.63, 10.58], "Y81": [1.84, 9.63, 3.87], "Y82": [8.3, 10.68, 10.25], "Y84": [9.19, 7.02, 0.31], "Y88": [11.45, 9.74, 1.03], "Y91": [8.49, 6.86, 4.41], "Y93": [3.0, 5.91, 8.43], "Y95": [0.11, 10.47, 7.77], "Y97": [8.61, 3.78, 10.1], "Y104": [0.27, 7.23, 9.81], "Cl105": [9.72, 8.53, 8.96]}}]}